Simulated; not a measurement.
{"formula": "La2Y3Pd2", "space_group": "C2/m", "property": "surface energy and work function", "of": {"face": "(1 0 0)", "termination": "half a plane of Y, with Y at 1.32 Å and LaPd at 1.85 Å beneath it as cut"}, "method": {"name": "r²SCAN on a slab", "program": "dft", "known_error": "In our r²SCAN tests on four faces of Fe and Ni, work functions were 0.25 to 1.0 eV too low, and Fe's mean surface energy matched measurement; other magnets' are untested."}, "notes": ["The slab was started in the crystal's magnetic order, and no other was tried at the face.", "The surface stress is rough: in our test on one face of a metal, it went from 0.8 to 1.9 N/m with the mesh and the thickness.", "The cut leaves half of one plane on each side, and a face that ends in a whole plane can have very different values.", "The cut breaks 19.8 La–Y (3.74 to 3.84 Å), 5.7 Y–Pd (2.94 Å) and 5.7 Y–Y (3.64 to 3.66 Å) bonds per nm², for the two new faces together.", "The slab is bare and stoichiometric. A learned potential (PET-OMat) chose its cut and starting positions, from which r²SCAN relaxed it. A reconstruction may have been missed, and no other thickness was tried.", "The remaining notes are on the crystal's structure and ground state.", "r²SCAN can give a metal moments that are too large, or that the real one lacks, and can choose the wrong order."], "structure": {"cell": {"a": 12.805, "b": 3.789, "c": 9.329, "beta": 117.73}, "sites": [["La", "4i", 0.3384, 0, 0.1875], ["Y", "2a", 0, 0, 0], ["Y", "4i", 0.1161, 0, 0.4376], ["Pd", "4i", 0.3358, 0, 0.76]], "relaxed_in": "r²SCAN", "starting_structure": "a calculated one from the Alexandria database", "slab": {"atoms": 28, "thickness_A": 11.3, "surface_cell": {"a": 3.79, "b": 18.66, "gamma": 90.0}}}, "values": {"surface_energy_J_per_m2": 0.96, "work_function_eV": 3.13, "tensile_surface_stress_averaged_over_directions_N_per_m": 0.4, "outer_atoms_move_out_from_slab_middle_A": {"Y": -0.34}}, "ground_state": {"method": "r²SCAN", "program": "dft", "energy_above_hull_meV_per_atom": 17, "magnetic_order": "ferromagnetic"}, "notes_on_the_results": {"notes": ["Another cut of this face gives 0.97 J/m², as the mean of its two sides."]}, "run_times": {"this_property": ["The learned potential PET-OMat, first guess at the structure, which DFT may not use (7 atoms): 11 s on 4 vCPUs (AMD EPYC).", "The learned potential PET-OMat, screening and relaxations of candidate slabs, 3 runs (at most 96 atoms): from 24 s (1 face) to 1.7 min (15 faces) on 16 vCPUs (Intel Xeon), summing to 2.5 min.", "r²SCAN relaxation in a fixed cell, 7 runs (spin-polarised, cell with vacuum): from 2.1 min (14 atoms, 60 k-points, 6 steps) to 10 min (28 atoms, 30 k-points, 8 steps) on 16 vCPUs, summing to 28 min.", "r²SCAN single point, 13 runs (spin-polarised): from 84 s (14 atoms, 135 k-points, cell with vacuum) to 7.3 min (28 atoms, 60 k-points, cell with vacuum) on 16 vCPUs, summing to 49 min.", "Together these used 21 vCPU-hours.", "These runs were for 7 cuts of its faces together."]}}